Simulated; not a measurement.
{"formula": "CaMg2Bi2", "space_group": "P-3m1", "property": "point defect", "of": {"defect": "Ca vacancy"}, "method": {"name": "r²SCAN+rVV10 supercell at one k-point, searched from several starting structures in PBEsol, corrected for its size, and set against HSE06's band edges", "program": "VASP 6.6.1, with our DFT code for the band edges and the permittivity, and pydefect 0.10.1 for the correction", "known_error": "This sort of defect wasn't checked systematically, but donors' levels deeper than 0.1 eV were 0.4 eV from measured ones on average, and anion vacancies' 0.6 eV; formation energies were 0.5 eV off for Schottky and Frenkel pairs, nearly all in halides, and a like calculation of neutral oxygen vacancies was 0.8 eV off."}, "notes": ["Charges from +2 to −2 were calculated, in a supercell of 50 atoms whose images lie 11.2 Å apart. There, at one mean-value k-point, away from Γ, VASP relaxed eleven defect structures with PBEsol, and then, with r²SCAN+rVV10, the best at each charge that the defect held. A relaxation stops, often at its first step in the second functional, once it is predicted to gain under 4 meV more in the first or 8 meV in the second, and that gain is counted. One that runs out of steps may have up to 50 meV left. The size correction (after Kumagai and Oba) uses a static permittivity of 16.1 to 18.0 by axis.", "At a charge of 0 or above, the vacancy's holes can bond the anions around it in many ways. So further starting structures brought those anions together, or moved one towards the empty site. The most promising new structures, if any, were also relaxed in r²SCAN+rVV10, and count where it finds them clearly lower. A still lower one isn't ruled out.", "The remaining notes are on the crystal's structure and ground state.", "The ground state's two gaps alone don't show whether spin–orbit coupling has inverted the bands.", "Without spin–orbit coupling, the gap in r²SCAN+rVV10 of a compound of Pb, Bi or Po can be far wider than the real one, as it is in PbTe and Bi₂Te₃.", "With spin–orbit coupling a gap in r²SCAN+rVV10 is usually too narrow, unless the bands are inverted, so it needn't be nearer the real one than the gap without."], "caution": "Some of these results are doubtful; see the notes after them.", "structure": {"cell": {"a": 4.735, "c": 7.652}, "sites": [["Ca", "1a", 0, 0, 0], ["Mg", "2d", "1/3", "2/3", 0.3715], ["Bi", "2d", "1/3", "2/3", 0.7591]], "relaxed_in": "r²SCAN+rVV10", "starting_structure": "a measured one from the Crystallography Open Database"}, "values": {"host_band_gap_eV": 1.12, "stable_charges": [0, -1, -2], "transition_levels": [{"charges": "0/-1", "above_valence_band_eV": 0.01, "below_conduction_band_eV": 1.1, "kind": "shallow acceptor"}, {"charges": "-1/-2", "above_valence_band_eV": 0.06, "below_conduction_band_eV": 1.06, "kind": "shallow acceptor"}], "formation_energy_with_fermi_level_at_valence_band_top_eV": {"0": 1.21, "-1": 1.22, "-2": 1.28}, "formation_energy_with_fermi_level_in_mid_gap_eV": 0.17, "growth_for_these_energies": {"favours_the_defect": "most", "chemical_potentials_from_elements_at_0_K_eV": {"Ca": -2.45}, "in_equilibrium_with": ["elemental Bi", "solid Mg₃Bi₂ from the Materials Project"]}, "opposite_growth": {"chemical_potentials_from_elements_at_0_K_eV": {"Ca": -1.0}, "in_equilibrium_with": ["elemental Mg", "solid Ca₂MgBi₂ from OQMD"], "adds_to_formation_energy_eV": 1.45}}, "ground_state": {"method": "r²SCAN+rVV10", "program": "our DFT code", "energy_above_hull_meV_per_atom": 0, "magnetic_order": "none"}, "notes_on_the_results": {"notes": ["Aligned by the mean electrostatic potential, HSE06's valence-band top lies 0.13 eV below r²SCAN+rVV10's, and its conduction-band bottom 0.01 eV below r²SCAN+rVV10's, whose gap is 1.00 eV with the supercell's settings. These values leave out spin–orbit coupling, which narrows the ground state's gap by 0.58 eV. Unless it is said below, a deep level stays put while those edges move, so its depth changes by that edge's shift.", "The level (0/−1) is shallow: no deeper state of its hole was found by a search that began in PBEsol, and a hydrogen-like model with a calculated band mass of 0.29 free-electron masses binds it by roughly 0.014 eV. The level (−1/−2) is shallow: no deeper state of its hole was found by a search that began in PBEsol, and a hydrogen-like model with a calculated band mass of 0.29 free-electron masses binds it by roughly 0.058 eV.", "At a charge of −2, its 6 nearest Bi (at first 3.30 Å away) move about 0.05 Å inwards, and its 6 nearest Mg (at first 3.94 Å away) move about 0.05 Å inwards.", "With the Fermi level at the valence-band top, the formation energy is 2.74 eV at a charge of +2 and 2.74 eV at +1. By these runs those charges are never stable, and in a larger cell the defect may not keep them.", "With the Fermi level less than 0.48 eV below the conduction-band bottom its energy is below zero, so it would form until it had pushed the Fermi level back."]}, "run_times": {"this_property": ["Our DFT code, r²SCAN single point, 2 runs (5 atoms): 6 s (75 k-points) and 9 s (288 k-points) on 4 vCPUs (Intel Xeon).", "Our DFT code, r²SCAN single point with band energies, 3 runs (5 atoms): from 6 s (75 k-points, bands at 25 k-points) to 10 s (75 k-points, bands at 68 k-points) on 4 vCPUs, summing to 22 s.", "Our DFT code, HSE06 single point (5 atoms, 144 k-points): 21 s on 16 vCPUs (AMD EPYC).", "Our DFT code, r²SCAN DFPT Γ-point phonons, permittivity and Born charges with their ground state (5 atoms, 196 k-points, further k-points of its own for the field's response): 39 s on 16 vCPUs (AMD EPYC).", "pydefect, finite-size charge corrections, 8 runs: 3 to 4 s each on 4 vCPUs, summing to 26 s.", "Its runs, timed or not, include those on the perfect crystal, and any on an element, but not those behind its hull of competing phases."]}}